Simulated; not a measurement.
{"formula": "TaV2MoO6", "space_group": "R3", "property": "magnetic ground state among collinear orders", "method": {"name": "r²SCAN+U (U = 1 eV on V and 2.7 eV on Mo)", "program": "dft", "known_error": "On oxides and halides with a U in our tests, it told rightly whether a magnet has a net moment or is an antiferromagnet in 158 of 184, missed measured ordered moments by 0.3 μB on average, and gave an order to 10 of 11 that really have none. Its competing phases and elements may have used one too. Put on one zero, their energies agreed within 0.13 meV per atom in nine of ten, but about one magnetic run in fifty ended in another state."}, "notes": ["The moments are spins alone, and a site's is that within a sphere whose radius is about 0.4 of its atom's shortest bond. That holds only a third to three quarters of a 4d or 5d ion's spin.", "A label such as V1 counts that element's sites, in the structure's order.", "The values with spin–orbit coupling rest on a further run, with no atom moved and the spins started along c. All the others leave it out.", "The gap in r²SCAN+U may be too narrow, but a U on Mo or W can also open a gap in a crystal that is really a metal."], "caution": "Some of these results are doubtful; see the notes after them.", "structure": {"cell": {"a": 5.182, "c": 14.574}, "sites": [["Ta", "3a", 0, 0, 0], ["V", "3a", 0, 0, 0.1906], ["V", "3a", 0, 0, 0.6913], ["Mo", "3a", 0, 0, 0.5022], ["O", "9b", 0.0084, 0.7016, 0.0916], ["O", "9b", 0.0193, 0.3326, 0.5979]], "relaxed_in": "r²SCAN+U (U = 1 eV on V and 2.7 eV on Mo)", "starting_structure": "a calculated one from the Alexandria database"}, "values": {"magnetic_order": "antiferromagnetic", "kind_of_order_is_decided_in_this_method": false, "net_moment_μB_per_formula_unit": 0.0, "site_moments_μB": {"V1": [2.11, -2.11], "V2": [2.07, -2.07], "Mo": [1.65, -1.65]}, "with_spin_orbit": {"sizes_of_spin_moments_μB": {"V": 2.09, "Mo": 1.65}}, "without_it_on_the_same_k_points": {"sizes_of_spin_moments_μB": {"V": 2.09, "Mo": 1.65}}, "list_of_orders": [{"order": "Mo opposed to V (spins opposed in all of the Mo–V2 pairs at 2.91 Å, all of the Mo–V1 pairs at 3.09 Å and all of the Mo–V2 pairs at 3.58 Å)", "energy_meV_per_magnetic_atom": -182}, {"order": "the ground state's order (spins opposed in all of the Mo–V2 pairs at 2.91 Å, all of the Mo–V1 pairs at 3.09 Å and none of the Mo–V2 pairs at 3.58 Å)", "energy_meV_per_magnetic_atom": -168}, {"order": "spins opposed in all of the Mo–V2 pairs at 2.91 Å, 2/3 of the Mo–V1 pairs at 3.09 Å and 2/3 of the Mo–V2 pairs at 3.58 Å", "energy_meV_per_magnetic_atom": -146}, {"order": "parallel spins", "energy_meV_per_magnetic_atom": 0}]}, "ground_state": {"method": "r²SCAN+U", "program": "dft", "energy_above_hull_meV_per_atom": 69}, "notes_on_the_results": {"notes": ["By their coarse meshes of k-points, the list's energies can be several meV off.", "The lowest calculated mixture of competing phases rests on the fitted energy of Mo, with which that metal's compounds are usually off by 0.1 eV for each of its atoms, and seldom by over 0.3. Alloys and other metal-rich compounds of Mo are left out in r²SCAN+U, and one of them might lower the mixture.", "The magnetic order is undecided, since the runs disagree on how the lowest states rank. One of them has a net moment of 3.0 μB per formula unit, and the values are for another. Spins are opposed in all of the Mo–V2 pairs at 2.76 Å and in all of the Mo–V1 pairs at 3.01 Å.", "This is the lowest state found from 17 collinear starts. The list's distances and energies, per V or Mo atom, are from rougher runs with fewer k-points, on the structure relaxed from parallel spins. With the two compared states relaxed and with the full k-points, this state lies 223 meV per V or Mo atom below parallel spins. The order that is lowest in the list was relaxed too, and ended clearly higher. The list leaves out further states, from −138 up."]}}